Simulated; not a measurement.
{"formula": "Pd6AgAl", "space_group": "P4/mmm", "property": "Bader charges", "method": {"name": "r²SCAN, with Bader's analysis of the density", "program": "our DFT code", "known_error": "In our tests on over 100 crystals, our DFT code's and VASP's mean charges of an element differed by 0.01 e in the median, and by about 0.3 e at most, in perchlorates, where our DFT code's match a calculation with all the electrons."}, "notes": ["Sites are numbered by element in the order of the structure's list, and are given only where an element's atoms differ by 0.05 e or more.", "A Bader charge is not an oxidation state: in a salt it's usually smaller, and in an alloy it also counts how the atoms share the space.", "Our own script averages the atoms' charges, and gives any maximum of the density on a bond between two like atoms of a non-metal or metalloid to those atoms.", "Electrons between the atoms, as in an electride, count as an atom's unless the density has a maximum there."], "structure": {"cell": {"a": 3.964, "c": 7.626}, "sites": [["Pd", "1a", 0, 0, 0], ["Pd", "1b", 0, 0, 0.5], ["Pd", "4i", 0, 0.5, 0.2614], ["Ag", "1c", 0.5, 0.5, 0], ["Al", "1d", 0.5, 0.5, 0.5]], "relaxed_in": "r²SCAN", "starting_structure": "a calculated one from the Alexandria database"}, "values": {"mean_charges_e": {"Pd": -0.33, "Ag": 0.15, "Al": 1.84}, "charges_of_unlike_sites_e": {"Pd1": -0.11, "Pd2": -0.38, "Pd3": -0.37}, "mean_basin_volumes_Å3": {"Pd": 16.3, "Ag": 15.1, "Al": 6.8}}, "ground_state": {"method": "r²SCAN", "program": "our DFT code", "energy_above_hull_meV_per_atom": 43, "magnetic_order": "none"}, "run_times": {"this_property": ["Our DFT code, r²SCAN single point with Bader charges (8 atoms, 810 k-points): 21 s on 4 vCPUs (AMD EPYC)."]}}